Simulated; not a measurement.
{"formula": "Tl6SBr4", "space_group": "P4/mnc", "property": "electric field gradients and quadrupole couplings", "method": {"name": "r²SCAN+rVV10", "program": "dft", "known_error": "In our tests on 74 crystals, 83 quadrupole couplings of various elements lay typically 10% from the measured ones, and within 25% four times in five, though small ones can be far off."}, "notes": ["The gradients are for atoms at rest. Vzz is the tensor's principal value of largest size. A coupling is the size of eQVzz/h, for the isotope's tabulated quadrupole moment Q (Stone, IAEA, INDC(NDS)-0833, 2021). A site's number counts its element's sites in the structure's order.", "Spin–orbit coupling is left out, which can move the gradients at and beside Tl. In our tests it moved some heavy elements' by next to nothing, and Bi's in Bi₂Se₃ by over half.", "We haven't compared a gradient at Tl1 and Tl2 with measurement, so the known error doesn't cover it.", "The remaining notes are on the crystal's structure and ground state.", "Without spin–orbit coupling, the gap in r²SCAN+rVV10 of a halide of Tl or Pb is typically about 10% too narrow.", "With spin–orbit coupling a gap in r²SCAN+rVV10 is usually too narrow, so it needn't be nearer the real one than the gap without."], "values": {"sites": {"Tl1": {"Vzz_1e21_V_per_m2": -24.8, "asymmetry": 0.0}, "Tl2": {"Vzz_1e21_V_per_m2": -17.8, "asymmetry": 0.08}, "S": {"Vzz_1e21_V_per_m2": 1.4, "asymmetry": 0.0, "isotope": "33S", "quadrupole_coupling_size_MHz": 2.35, "highest_NQR_line_MHz": 1.17}, "Br": {"Vzz_1e21_V_per_m2": 2.83, "asymmetry": 0.77, "Vzz_axis": "at 39° to its shortest bond (to Tl)", "isotope": "79Br", "quadrupole_coupling_size_MHz": 21.1, "highest_NQR_line_MHz": 11.5}}}, "structure": {"cell": {"a": 8.625, "c": 9.327}, "sites": [["Tl", "4e", 0, 0, 0.3053], ["Tl", "8h", 0.1152, 0.3219, 0], ["S", "2a", 0, 0, 0], ["Br", "8g", 0.1628, 0.6628, 0.25]], "relaxed_in": "r²SCAN+rVV10", "starting_structure": "a calculated one from the Materials Project"}, "ground_state": {"method": "r²SCAN+rVV10", "program": "dft", "energy_above_hull_meV_per_atom": 0, "magnetic_order": "none"}, "notes_on_the_results": {"notes": ["By Löwdin's projections, Br's p orbital along the axis of Vzz holds 1.75 electrons, and the two across it 1.79 each on average. These counts move charge from anions to cations, so they compare only between sites with like neighbours, and to about 0.03 electron. In our tests an imbalance of under 0.2 electron followed the gradient poorly."]}, "run_times": {"this_property": ["r²SCAN+rVV10 single point with electric field gradients (22 atoms, 54 k-points): 22 s on 4 vCPUs (AMD EPYC).", "r²SCAN+rVV10 single point (22 atoms, 54 k-points): 29 s on 4 vCPUs (AMD EPYC).", "Together these used 3.4 vCPU-minutes."]}}